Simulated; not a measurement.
{"fragment": "SiH3CH3", "formula": "SiCH6", "covered_by": "CH3*, 8 in the cell, or 6.5 a nm²", "face": "tetragonal MoSi₂(112)", "about": "Part of a network of reactions for the thermal atomic layer deposition of MoSi2 on itself. The slab was cut from the crystal at rev-vdW-DF2's lattice (a = 3.215, c = 7.867 Å), and is 8.3 Å thick, with its lowest 57% of atoms held and Si outermost. In rev-vdW-DF2 it had the lowest surface energy of 19 endings of 9 low-index faces that aren't polar, each in its smallest cell, at chemical potentials midway between those of the film's equilibria with its two neighbouring solids. In rev-vdW-DF2's tests of this slab with Cl, CO and an adatom, a finer k-mesh than the energies' moved an energy of adsorption by up to 0.02 eV (1.8%), a wider cell (where the site was the same) by 0.03 eV (2.3%), and more held layers by 0.09 eV (7.4%), where the percentages are of those energies' mean size. Its outer atoms shift off their symmetric places, in patterns that lie within 0.02 eV a cell of one another. The film is taken to be this form of the crystal, though it may grow in another, or be amorphous.", "method": "Plane-wave PAW DFT in our DFT code. rev-vdW-DF2 made the structures and vibrations, from starts that learned potentials proposed, and r²SCAN+rVV10, optB88-vdW and RPBE are single points on those structures. optB88-vdW is close kin to rev-vdW-DF2, so their agreement shows little. RPBE has no dispersion, so it binds large fragments too weakly, to the slab and to each other. A star marks what is adsorbed. Energies are electronic, with no zero-point energy unless they say so. PET-MAD ran with D3 dispersion. The slab is Mo24Si60, with its lowest 48 atoms held, in a cell of 1.24 nm² by 27.5 Å, with a dipole correction. Its k-mesh is 2×2 shifted for structures and 3×3 for energies, which are extrapolated from a Gaussian smearing of 0.2 eV. Each energy had a search for lower electronic states. rev-vdW-DF2's also tested for a magnet, and the other methods have spin only where it found one. In a bond or a structure the slab's atoms are marked (s) and the layer's (l), and z is from the slab's highest atom under the layer alone. Atoms count as bonded within 1.22 times the sum of their covalent radii plus 0.1 Å, and hollows of different stacking aren't told apart. Wavenumbers are with the slab held still, so by the reduced mass the stretch of a bond to one of its atoms is too low, by up to about half where that atom is much the lighter. The layer is held still too, so the stretch of a heavy atom's bond to one of its light atoms can be several times too low. The layer's copies are spectators, and whatever the equation names is added to them. Every structure has that same count, which stay whole on the slab but are arranged anew, and its energy is taken against the layer alone, as its own search arranged it, which needn't be the lowest way. What is added can squeeze the spectators into the rest of a small cell, which can cost more than on a wide face at this coverage. Only a metal atom that is added, bare or in a complex, may bond to spectators, and not if one of its ligands is their like. Any other bond to one counts as another species, and so as another step. Whether such a layer would form, or last at a process's temperature, isn't tested here.", "the_layer_alone_in_rev-vdW-DF2": {"copies_by_their_bonds": {"C to 1 Si": 7, "C to 1 Mo and 1 Si; H to 1 Mo": 1}, "it_rebuilds_the_face": "It moves atoms of the slab by up to about 1.2 Å."}, "known_errors": ["Against 9 binding energies of H, O and small molecules on Ru, Rh and Ir, derived from measurements, the mean absolute error was 0.33 eV (29% of the mean size) in rev-vdW-DF2, 0.49 (43%) in r²SCAN+rVV10, 0.33 (29%) in optB88-vdW and 0.29 (25%) in RPBE. In rev-vdW-DF2, all of them were too strong. RPBE's error is mostly that of NH₃ and two alkanes, which it binds too weakly or not at all. In rev-vdW-DF2, 7 differences between them of over 0.2 eV (0.61 on average) were 25% off, and 100% had the right sign. So rev-vdW-DF2 missed our pass mark (0.2 eV and 25%, with differences under 50% off and 85% right in sign). Trends between faces are barely tested. No measured case had a halogen, a precursor or a large ligand, or was on Mo or a compound.", "That check is of clean faces. Among spectators only two values were checked, water's binding among O on Ru and CO's barrier to burning among O on Rh (with 0.44 of a layer, against the measured 0.5), and the mean absolute error was 0.18 eV (20% of the mean size) in rev-vdW-DF2, 0.33 (37%) in r²SCAN+rVV10, 0.18 (21%) in optB88-vdW and 0.27 (30%) in RPBE. These are too few for a pass.", "A lower arrangement may exist. A fragment that is no step's reactant has seldom had such a start.", "Of 161 random states and tops on covered faces, a search twice as long from another seed found one lower by over 0.1 eV for 29 (18%), by 1.12 eV at most, and only a higher one for 25. It found one for 1 of the 2 that had none.", "In 14 random cases with no spin in the narrower cells, VASP's r²SCAN+rVV10 gave the saddles' heights over their two ends within 0.008 eV of this program's on average (1.0% of their mean size), and 0.04 eV at worst."], "search": "The learned potential PET-MAD relaxed 112 starts, and then 96 changes to the lowest. The starts brought the free molecule down onto the layer or into a hole in it, or took its poses from the clean face, so a lower form may lie behind a barrier. Some were set aside, as one of the slab's atoms left its site (9 starts). Another learned potential relaxed the lowest again. DFT relaxed 5 of the proposed structures.", "reaction": "SiH3CH3(g) → SiH3CH3*", "its_energy_eV": {"covered": {"rev-vdW-DF2": -0.24, "r²SCAN+rVV10": -0.24, "optB88-vdW": -0.33, "RPBE": 0.14, "range": "0.47 eV, 198% of their mean size (0.09 eV without RPBE)", "signs": "differ, but only by RPBE's"}, "clean": {"rev-vdW-DF2": -0.32, "r²SCAN+rVV10": -0.32, "optB88-vdW": -0.38, "RPBE": 0.14}}, "rise_from_the_clean_face_eV": {"rev-vdW-DF2": 0.08, "r²SCAN+rVV10": 0.08, "optB88-vdW": 0.05, "RPBE": 0.0, "range": "0.08 eV, of values near zero (0.03 eV without RPBE)", "signs": "too near zero to tell"}, "in_rev-vdW-DF2": {"bonded": "it lies clear of the slab", "bonded_on_the_clean_face": "no bond to the slab", "bonds_to_the_slab_Å": "none, and the nearest contact is 4.01 Å", "own_bonds_Å": {"C1–H2": 1.1, "C1–H3": 1.1, "C1–H4": 1.1, "C1–Si5": 1.88, "Si5–H6": 1.5, "Si5–H7": 1.49, "Si5–H8": 1.49}, "bader_charge_e": -0.0, "bader_charges_e": {"C1": -0.71, "H2": 0.02, "H3": 0.02, "H4": 0.01, "Si5": 2.67, "H6": -0.67, "H7": -0.67, "H8": -0.66}, "work_function_eV": {"the_layer_alone": 3.86, "with_it": 3.92}, "wavenumbers_cm-1": "27 41 48 60 77 95 203 507 514 683 855 857 914 931 932 1242 1408 1409 2142 2160 2161 2948 3021 3026", "to_the_nearest_spectators_Å": ["H4–H(l) 2.47", "H2–H(l) 2.83", "H6–H(l) 2.91"], "structure_Å": "C1 0.00 0.00 3.96; H2 0.79 0.77 3.94; H3 0.41 -0.89 4.46; H4 -0.22 -0.27 2.91; Si5 -1.53 0.63 4.85; H6 -2.15 1.77 4.10; H7 -2.56 -0.45 4.96; H8 -1.18 1.10 6.22; H(l) -0.17 -2.58 2.05; H(l) 2.92 0.65 2.08; H(l) -4.04 2.63 2.06"}, "notes_on_the_results": {"doubts": ["SiH3CH3*, with the layer, moves an atom of the slab by about 1.46 Å, so it doesn't simply lie on the face as that was cut."]}, "run_times": ["a search for a fragment's layers with the learned potential PET-MAD (156 atoms): 6,639 s on 16 vCPUs (AMD EPYC).", "anneals by molecular dynamics, and relaxations with a learned potential, and not DFT (116 atoms): 93 s on one shared H100.", "relaxations with a learned potential, and not DFT, 2 runs (116 to 124 atoms): 1 s each on one shared H100.", "rev-vdW-DF2 relaxation of a slab in our DFT code, 10 runs (116 to 124 atoms): 142 to 469 s each on 16 vCPUs (AMD EPYC, Intel Xeon).", "rev-vdW-DF2 single point on a slab in our DFT code, with a search for lower electronic states, 6 runs (116 to 124 atoms): 37 to 902 s each on 16 vCPUs (AMD EPYC, Intel Xeon).", "a search for a fragment's poses with the learned potential PET-MAD (92 atoms): 334 s on 16 vCPUs (AMD EPYC).", "a search for a fragment's poses among spectators with the learned potential PET-MAD (124 atoms): 1,409 s on 16 vCPUs (Intel Xeon).", "r²SCAN+rVV10 single point on a slab in our DFT code, with a search for lower electronic states, 3 runs (116 to 124 atoms): 129 to 263 s each on 16 vCPUs (AMD EPYC, Intel Xeon).", "optB88-vdW single point on a slab in our DFT code, with a search for lower electronic states, 3 runs (116 to 124 atoms): 40 to 153 s each on 16 vCPUs (AMD EPYC, Intel Xeon).", "RPBE single point on a slab in our DFT code, with a search for lower electronic states, 3 runs (116 to 124 atoms): 39 to 132 s each on 16 vCPUs (AMD EPYC, Intel Xeon).", "rev-vdW-DF2 force constants of an adsorbate by finite differences in our DFT code, 2 runs (124 atoms): 367 to 623 s each on 16 vCPUs (AMD EPYC, Intel Xeon)."]}